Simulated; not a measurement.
{"formula": "RbCrVS3", "space_group": "P2_1/m", "property": "altermagnetism and spin splitting", "method": {"name": "r²SCAN", "program": "dft", "known_error": "Its classing of a given order agreed with a second analysis for all 137 antiferromagnets in our tests, so it is as sure as the calculated order and structure."}, "notes": ["In the calculated order, spins are opposed in all of the Cr–V pairs at 2.93 Å and in all of the Cr–Cr pairs at 3.10 Å. The real crystal's pattern can be another.", "The remaining notes are on the crystal's structure and ground state.", "A non-collinear magnetic order, of which none was calculated, may be lower.", "r²SCAN can choose the wrong magnetic order, or give one to a crystal that really has none."], "caution": "The crystal's structure or ground state is in some doubt; see the notes after the results.", "values": {"is_altermagnet": false, "largest_spin_moment_within_a_sphere_μB": 2.93}, "structure": {"cell": {"a": 8.368, "b": 3.566, "c": 9.468, "beta": 112.5}, "sites": [["Rb", "2e", 0.0018, 0.25, 0.2584], ["Cr", "2e", 0.5622, 0.25, 0.3971], ["V", "2e", 0.5002, 0.25, 0.8636], ["S", "2e", 0.2579, 0.25, 0.6273], ["S", "2e", 0.3219, 0.25, 0.0048], ["S", "2e", 0.6475, 0.25, 0.675]], "relaxed_in": "r²SCAN", "starting_structure": "a calculated one from the Alexandria database"}, "ground_state": {"method": "r²SCAN", "program": "dft", "energy_above_hull_meV_per_atom": 41, "magnetic_order": "antiferromagnetic"}, "notes_on_the_results": {"notes": ["It isn't an altermagnet, since a translation takes one spin's atoms to the other's, which makes the two spins' bands the same at every k-point. None of the orders that were searched is one.", "The remaining notes are on the crystal's structure and ground state.", "Against the structure on which the magnetic orders were first compared, the lowest one's relaxation strains the crystal by up to 2.1% and shifts atoms by up to 0.08 Å.", "Calculated moments can open a gap as narrow as this crystal's in one that is really a metal, as r²SCAN's do in TaSe₂, though a real gap may also be wider."]}}